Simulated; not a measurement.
{"formula": "K2Cu5(OH)4Cl8·2H2O", "space_group": "Pc", "property": "band gap", "method": {"name": "HSE06, without phonons or spin–orbit coupling", "program": "dft", "known_error": "In our tests on nine magnetic oxides of copper, HSE06's gap was always wider than the measured one, by 1.4 eV on average."}, "notes": ["Excitations within a partly filled d shell can absorb light far below this gap.", "Coordinates of k are in the reciprocal axes of the conventional cell.", "The remaining notes are on the crystal's structure and ground state.", "r²SCAN can choose the wrong magnetic order, or give one to a crystal that really has none."], "values": {"band_gap_eV": 2.99, "gap_type": "direct", "valence_top_at": "zone-boundary point k = (0.5, 0, 0)", "conduction_bottom_at": "zone-boundary point k = (0.5, 0, 0)", "least_direct_gap_eV": 2.99, "sizes_of_the_largest_moments_within_atomic_spheres_μB": {"Cu": 0.75}}, "structure": {"cell": {"a": 11.612, "b": 6.538, "c": 11.75, "beta": 91.72}, "sites": [["K", "2a", 0, 0.1396, 0], ["K", "2a", 0.1642, 0.3545, 0.6359], ["Cu", "2a", 0.3696, 0.242, 0.0128], ["Cu", "2a", 0.5723, 0.0946, 0.5548], ["Cu", "2a", 0.5834, 0.248, 0.8148], ["Cu", "2a", 0.6003, 0.4052, 0.0756], ["Cu", "2a", 0.8029, 0.2612, 0.6172], ["O", "2a", 0.0188, 0.3522, 0.2131], ["O", "2a", 0.1555, 0.1475, 0.4019], ["O", "2a", 0.4986, 0.3878, 0.9346], ["O", "2a", 0.5052, 0.1623, 0.1091], ["O", "2a", 0.6669, 0.3384, 0.5211], ["O", "2a", 0.673, 0.1164, 0.6961], ["H", "2a", 0.0465, 0.2484, 0.266], ["H", "2a", 0.1817, 0.2865, 0.3894], ["H", "2a", 0.2182, 0.0654, 0.3747], ["H", "2a", 0.4707, 0.4813, 0.4053], ["H", "2a", 0.483, 0.1497, 0.1881], ["H", "2a", 0.689, 0.3518, 0.4421], ["H", "2a", 0.7018, 0.014, 0.2253], ["H", "2a", 0.9448, 0.391, 0.2416], ["Cl", "2a", 0.2287, 0.3735, 0.9022], ["Cl", "2a", 0.2514, 0.1227, 0.142], ["Cl", "2a", 0.4466, 0.3482, 0.6817], ["Cl", "2a", 0.4564, 0.1096, 0.3946], ["Cl", "2a", 0.7152, 0.3879, 0.2353], ["Cl", "2a", 0.7221, 0.1509, 0.9483], ["Cl", "2a", 0.9215, 0.3756, 0.4863], ["Cl", "2a", 0.9394, 0.1296, 0.7293]], "relaxed_in": "r²SCAN", "starting_structure": "a measured one from the Crystallography Open Database"}, "ground_state": {"method": "r²SCAN", "program": "dft", "energy_above_hull_meV_per_atom": 0, "band_gap_eV": 1.01, "magnetic_order": "ferrimagnetic"}, "notes_on_the_results": {"notes": ["Both edges belong to the minority spin.", "The valence bands are as high at Γ, to within 0.01 eV.", "The remaining notes are on the crystal's structure and ground state.", "The crystal's relaxation began in space group P2_1/c with 58 atoms in the primitive cell, and didn't keep that symmetry."]}, "run_times": {"this_property": ["HSE06 single point with band energies (58 atoms, 8 k-points, bands at 4 k-points, spin-polarised): 4.0 min on 32 vCPUs (Intel Xeon)."]}}